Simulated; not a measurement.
{"formula": "Pt3Ga", "space_group": "I4/mcm", "property": "orbital make-up of the electronic states", "method": {"name": "r²SCAN, with Löwdin's projections of the states", "program": "our DFT code", "known_error": "In our tests on 61 crystals, our DFT code and VASP agreed within 0.05 eV on a centre and 1 point on a share nine times in ten, but another choice of orbitals often changes a share by 10 to 60% of itself, and typically moves a centre by 0.1 eV, or by 0.3 for an early metal's d and 0.7 for a metal's p."}, "notes": ["Our DFT code projects the states on free atoms' orbitals, made orthogonal by Löwdin's method, and our own script averages over energy, so counts and shares are approximate.", "A shell's centre is the mean energy of the middle 80% of its filled states, over all its element's atoms, and its marks are the means around their 10% and 90% points. Its count includes its share of the bonds, so a formally empty shell has one too.", "Energies are from the Fermi level, and states are counted down to −12 eV, or −17 for Ga 4s and Ga 4p. A shell may have gaps between its marks, so its centre is a mean and needn't be a level. Weight in a distant band can pull a mark far out, and the centre too.", "Densities of states are of both spins, and are converged to about 5%, except beside narrow peaks and in dips. Those at the Fermi level are averaged over about 0.1 eV, so beside a steep edge they take in its tail.", "The rest of the states lies in shells that aren't named, such as most elements' outer s, or in no orbital, as between the atoms. Most metals' empty p shells aren't projected on, so their neighbours' counts and shares take in part of that weight.", "These states are calculated without spin–orbit coupling, which would split Pt 5d.", "The remaining notes are on the crystal's structure and ground state.", "A measured crystal that otherwise matches it is reported with a distortion to a lower symmetry, which the calculated one lacks."], "structure": {"cell": {"a": 5.494, "c": 7.938}, "sites": [["Pt", "4a", 0, 0, 0.25], ["Pt", "8h", 0.206, 0.706, 0], ["Ga", "4b", 0, 0.5, 0.25]], "relaxed_in": "r²SCAN", "starting_structure": "a calculated one from the Materials Project"}, "values": {"filled_shells": {"Pt 5d": {"electrons_per_atom": 8.9, "centre_eV": -3.37, "lower_mark_eV": -5.9, "upper_mark_eV": -1.0}, "Ga 4s": {"electrons_per_atom": 1.2, "centre_eV": -7.2, "lower_mark_eV": -9.8, "upper_mark_eV": -0.9}, "Ga 4p": {"electrons_per_atom": 2.1, "centre_eV": -4.88, "lower_mark_eV": -7.7, "upper_mark_eV": -1.6}}, "states_at_the_fermi_level_per_eV_per_atom": 0.53, "mean_states_per_eV_per_atom_in_ranges_from_the_fermi_level": {"−1.5 to 0 eV": 0.92, "−0.3 to 0 eV": 0.49, "0 to 0.3 eV": 0.53, "0 to 1.5 eV": 0.27}, "shares_at_the_fermi_level_percent": {"Pt 5d": 89, "Ga 4s": 4, "Ga 4p": 3, "the rest": 5}, "states_at_the_fermi_level_per_eV_per_atom_of_its_element": {"Pt 5d": 0.63, "Ga 4s": 0.077, "Ga 4p": 0.07}}, "ground_state": {"method": "r²SCAN", "program": "our DFT code", "energy_above_hull_meV_per_atom": 0, "magnetic_order": "none"}, "notes_on_the_results": {"notes": ["Within 1.5 eV of the Fermi level the density of states, per eV and atom and averaged over about 0.1 eV, is highest (1.29) at −1.25 eV. Within 1.5 eV of the Fermi level it is lowest (0.072) at +0.75 eV."]}, "run_times": {"this_property": ["Our DFT code, r²SCAN single point with density of states (8 atoms, 9×9×9 k-mesh, 17×17×17 k-mesh for the density of states): 10 s on 16 vCPUs (AMD EPYC)."]}}